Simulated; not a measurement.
{"property": "XPS core-level shifts at a defect", "host": "4H-SiC", "formula": "SiC", "space_group": "P6_3mc", "defect": "P on a site of C next to a vacancy of C", "symbol": "P_C–v_C(+1)", "charge": 1, "series": ["Core-level shifts of P in 4H-SiC", "Core-level shifts of the host's atoms around a guest on a site of C next to a vacancy of C in 4H-SiC"], "method": "Every value is calculated by DFT, and not measured, in the plane-wave PAW program VASP 6.6.1. The cell has 160 sites, on a lattice from r²SCAN in our DFT code, with one mean-value k-point, a cutoff of 410 eV and the PAW files C, P_GW and Si_GW. The start is the lowest state of this charge in an earlier search of many sites, shapes and spins, in r²SCAN and HSE06. Its relaxation is in the meta-GGA r²SCAN, as a closed shell. That state's bonds, charges and core levels are used to choose at most three atoms, within 5.5 Å of the defect. On that structure, r²SCAN, the screened hybrid HSE06 and the GGA PBEsol give each one's binding energy as the difference of two total energies (ΔSCF), without and with a whole core hole. Its electron leaves the cell, the valence electrons relax, and the atoms and the other core electrons are held. The hole has no spin, and there is no spin–orbit coupling. Such an energy holds a constant of the PAW file, so only its shift is given, from a reference in the same supercell. Our own code aligns each cell with the perfect one by its far atoms' core levels, and takes out the potential of a charged defect's images, as Kumagai and Oba's point charges (Phys. Rev. B 89, 195205) in the crystal's calculated static permittivity. Bader charges are from critic2, with the smooth valence density summed in the whole density's basins, so they can differ from all-electron ones. The warm-ups start from neutral atoms' density, which in a charged cell draws a harmless warning from VASP's mixer (BRMIX).", "definitions": "A positive shift is to a higher binding energy. It's that between two peaks of one sample, with one Fermi level, in the limit of few defects. A defect that moves the Fermi level also moves all the peaks together, which isn't counted. A charged defect's own potential is counted, with no screening by free carriers or by a nearby defect of the other sign. The initial-state part is from the Kohn–Sham core level in the ground state, and the screening part is the rest, which is negative where the electrons screen the hole better than at the reference. The final state is the one that an SCF with a closed shell reached, and there are no satellites, widths or intensities. Few atoms lie beside a dilute defect, so a shift doesn't show that its peak could be seen. A small v is a vacancy.", "lab_check": "This method missed its lab check, whose mark was a mean miss of 25%. On 36 shifts of a host's atom with one or two known bonds changed, r²SCAN's mean miss was 0.63 eV, or 56% of the measured shifts' mean size (59% in HSE06 and 52% in PBEsol). Of the 34 that were measured at 0.3 eV or more, it gave 33 the right sign and 1 almost no shift, but it gave the smaller shift of Si–H in silicon the wrong sign. All are lines of O, C, Si, Ge or As, so no metal's line was checked, and none was measured at a lone defect in a bulk crystal. They are of the same bond at a surface, at an interface or in a film, where its strain, screening and charge differ. Our shift was too large in 13 of the 14 where our defect was charged (mostly O–H), and too small in 15 of the 22 where it was neutral. On 6 shifts between two forms of a guest, mostly in heavily doped or implanted samples, r²SCAN's mean miss was 2.55 eV (89%), with every sign right. Most of that miss is from two shifts in SiO₂ between forms of opposite charge, which it made about 2.5 times too large.", "known_error": "In our tests in r²SCAN, a cell about twice as large moved 35 shifts at 16 charged defects by a mean 0.02 eV (1.5% of their mean size) and at most 0.08, and 12 shifts at 6 neutral ones by a mean 0.04 eV (6%) and at most 0.15, at a deep defect in silicon. A cutoff of 600 eV with harder PAW files for the light elements moved 20 shifts by a mean 0.01 eV (0.7%). Like atoms' core levels in the perfect cells differ by up to 0.04 eV, and mostly by under 0.01, so a shift of under 0.1 eV means little. Searching 61 defects again, with three times the random moves, found a lower state at 7 of their 183 stable charges (4%).", "notes": ["In our tests on a few gas molecules, the frozen core of this PAW file for P made P 2p shifts about 8% larger than all-electron ΔSCF's in PySCF.", "In our tests on a few gas molecules, the frozen core of this PAW file for Si made Si 2p shifts about 10% larger than all-electron ΔSCF's in PySCF with bonds to F or Cl, and about 20% with bonds to O."], "lines": [{"line": "P 2p", "atom": "P1", "which": "the defect's own P", "neighbours_in_r²SCAN": "4 Si at 2.15 to 2.25 Å", "Bader_charge_in_r²SCAN_e": -1.93, "against": "the line of P_Si(+1) in the same crystal", "shift_eV": {"r²SCAN": -2.97, "HSE06": -3.0, "PBEsol": -2.77}, "agreement_between_methods": "The three methods agree on the sign. They span 0.23 eV, or 8% of their mean size.", "parts_in_r²SCAN_eV": {"initial_state": -2.75, "screening": -0.22}, "alignment_and_images_included_in_r²SCAN_eV": 0.02, "reference_sites_in_r²SCAN": [{"neighbours": "4 C at 1.82 Å", "Bader_charge_e": 2.33}]}, {"line": "Si 2p", "atom": "Si2", "which": "the Si whose bonds the defect changes most, or one of several such, which is on or near a site of its own, 1.7 Å from the nearest part of the defect", "neighbours_in_r²SCAN": "2 C at 1.87 Å, 1 P at 2.25 Å and 1 Si at 2.49 Å", "Bader_charge_in_r²SCAN_e": 1.72, "against": "the line of Si on the same kind of site in the perfect crystal", "shift_eV": {"r²SCAN": 0.05, "HSE06": 0.12, "PBEsol": 0.09}, "shift_from_the_mean_line_of_all_its_sites_eV": {"r²SCAN": 0.07, "HSE06": 0.14, "PBEsol": 0.11}, "agreement_between_methods": "The three methods don't settle the sign, as at least one is within 0.1 eV of zero. They span 0.07 eV.", "parts_in_r²SCAN_eV": {"initial_state": 0.47, "screening": -0.42}, "alignment_and_images_included_in_r²SCAN_eV": 0.36, "reference_sites_in_r²SCAN": [{"share": 0.5, "neighbours": "4 C at 1.88 to 1.89 Å", "Bader_charge_e": 2.74, "shift_from_the_mean_eV": -0.02}, {"is_this_atom's": true, "share": 0.5, "neighbours": "4 C at 1.89 to 1.90 Å", "Bader_charge_e": 2.73, "shift_from_the_mean_eV": 0.02}]}, {"line": "C 1s", "atom": "C10", "which": "of the C at and around the defect, the one with the largest initial-state shift, which is on or near a site of its own, 3.0 Å from the nearest part of the defect", "neighbours_in_r²SCAN": "4 Si at 1.89 to 1.96 Å", "Bader_charge_in_r²SCAN_e": -2.64, "against": "the line of C on the same kind of site in the perfect crystal", "shift_eV": {"r²SCAN": 0.62, "HSE06": 0.65, "PBEsol": 0.61}, "shift_from_the_mean_line_of_all_its_sites_eV": {"r²SCAN": 0.65, "HSE06": 0.68, "PBEsol": 0.63}, "agreement_between_methods": "The three methods agree on the sign. They span 0.04 eV, or 6% of their mean size.", "parts_in_r²SCAN_eV": {"initial_state": 0.82, "screening": -0.2}, "alignment_and_images_included_in_r²SCAN_eV": 0.34, "reference_sites_in_r²SCAN": [{"share": 0.5, "neighbours": "4 Si at 1.88 to 1.90 Å", "Bader_charge_e": -2.73, "shift_from_the_mean_eV": -0.03}, {"is_this_atom's": true, "share": 0.5, "neighbours": "4 Si at 1.89 Å", "Bader_charge_e": -2.73, "shift_from_the_mean_eV": 0.03}]}], "structure_in_r²SCAN": {"shape": "One P lies on a 4-fold site of C, with 4 Si at 2.15 to 2.25 Å. A 4-fold site of C is empty, 2.88 Å from the P. Of the host's other atoms, these have drawn together: Si–Si from 3.08 to 2.49 Å. The empty site of C is of kind 2 of 2, which has 4 Si at 1.89 Å in the perfect crystal. The site of C that holds P is of kind 1 of 2, which has 4 Si at 1.88 to 1.90 Å in the perfect crystal.", "largest_force_eV_per_Å": 0.03, "triplet_above_the_closed_shell_at_this_structure_and_k_point_eV": 1.39, "nearest_and_most_shifted_atoms": {"columns": "atom, x, y and z (Å from the defect's middle), Bader charge (e), and initial-state shift (eV; C 1s, P 2p and Si 2p) from its own site in the perfect crystal, or for one of the defect's own atoms from its reference", "rows": ["P1 -0.732 -0.423 1.167 -1.93 -2.75", "Si2 -0.756 -0.436 -1.084 +1.72 +0.47", "Si3 0.884 2.147 -0.450 +1.99 +0.58", "Si4 2.301 -0.306 -0.447 +1.99 +0.58", "Si5 0.544 0.315 -3.075 +2.15 +0.49", "Si6 0.948 0.547 2.096 +2.68 +0.42", "Si7 -0.797 -2.429 2.024 +2.66 +0.48", "Si8 -2.502 0.526 2.023 +2.67 +0.48", "C9 2.181 1.259 -3.589 -2.65 +0.74", "C10 -0.742 2.998 -1.154 -2.64 +0.82", "C11 2.225 -2.141 -1.153 -2.64 +0.82", "C12 -0.818 -2.298 -1.250 -2.72 +0.32", "C13 -2.398 0.440 -1.251 -2.72 +0.34", "C14 0.783 2.266 1.419 -2.73 +0.45", "C15 2.357 -0.452 1.424 -2.73 +0.46", "C16 2.318 3.110 -1.150 -2.73 +0.31", "C17 -2.354 0.429 3.883 -2.72 +0.52", "C18 -0.806 -2.256 3.885 -2.72 +0.52"]}, "references": {"P_Si(+1)": "One P lies on a 4-fold site of Si, with 4 C at 1.82 Å. The site of Si that holds P is of kind 1 of 2, which has 4 C at 1.88 to 1.89 Å in the perfect crystal."}, "primitive_cell_Å": ["3.0779 0.0000 0.0000", "-1.5390 2.6655 0.0000", "0.0000 0.0000 10.0772"], "supercell_matrix": [[0, 4, 0], [2, -1, -1], [-5, -2, 0]], "nearest_image_Å": 12.3}, "run_times": ["r²SCAN relaxation in VASP, with core levels and a triplet's single point, 2 runs (159 to 160 atoms): 224 to 574 s each on 16 vCPUs (AMD EPYC, Intel Xeon).", "r²SCAN relaxation of the perfect cell in VASP, with core levels and Bader charges (160 atoms): 369 s on 16 vCPUs (AMD EPYC).", "r²SCAN single point in VASP, and its Bader charges in critic2, 3 runs (159 to 160 atoms): 168 to 301 s each on 16 vCPUs (AMD EPYC).", "r²SCAN single points without a core hole and with each, in VASP, from a semilocal warm-up, 4 runs (159 to 160 atoms): 296 to 752 s each on 16 vCPUs (AMD EPYC).", "HSE06 single point without a core hole, in VASP, from a semilocal warm-up, 3 runs (159 to 160 atoms): 537 to 651 s each on 16 vCPUs (AMD EPYC).", "HSE06 single point with a core hole, in VASP, from a semilocal warm-up, 8 runs (159 to 160 atoms): 397 to 2,234 s each on 16 vCPUs (AMD EPYC).", "PBEsol single points without a core hole and with each, in VASP, from a semilocal warm-up, 4 runs (159 to 160 atoms): 174 to 424 s each on 16 vCPUs (AMD EPYC).", "PBEsol single point without a core hole, in VASP, from a semilocal warm-up (160 atoms): 72 s on 16 vCPUs (AMD EPYC)."]}